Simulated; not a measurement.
{"material": "P6₂22 NbSi₂(10-11) on Fm-3m ScSe(100)", "family": "joints between two conductors", "design": {"substrate": "ScSe", "film": "NbSi2", "fit": 1}, "method": "One abrupt interface between two stoichiometric slabs in vacuum, at 0 K, with the film strained to the substrate. Indices are on the axes of each space group's standard setting. Each crystal was relaxed beforehand in r²SCAN+rVV10 in VASP. The learned potential PET-MAD ranked its faces and endings, and with D3 chose the arrangement, and but for magnetic metals and some other magnets set the film's thinning and inner displacements and each slab's far face, which DFT holds as they are. r²SCAN+rVV10 in our DFT code (PAW, 480 eV, dipole correction) relaxed up to 6 Å on each side of the interface, and the same atoms of each slab alone, for up to three pairs of endings. The values are those of the pair with the highest work of separation less the cost of its two cuts, which is the potential's less what the bare slabs gain in DFT.", "check_against_measurements": {"summary": "The works were compared with published values for 30 pairs. The 6 pairs of solid elements, whose values rest on estimated surface energies, were 0.27 J/m² off (root mean square), but the 24 of a metal on a carbide, nitride or boride, mostly measured as liquid drops and then raised by 28% (the median by which the solid metals' calculated surface energies exceed their liquids' measured surface tensions), were 1.3 J/m² too high on average, and their differences hardly beat predicting none (1.15 against 1.26 J/m²). The work functions of 41 faces, nearly all of elements, were 0.31 eV off, and 0.11 eV too low on average. Works between other compounds, and the distance, are unchecked. About a fifth of the library was added after this comparison: most of its magnets, ordered alloys and semimetals, every crystal of over 24 atoms, and those with Pr, Nd or a noble gas.", "properties": {"work of separation": {"bar": "missed, with an error in a change of 1.18 J/m², against a bar of 0.45 and 1.44 for predicting no change", "least_change_taken_as_resolved": "1.45 J/m²"}, "contact potential": {"bar": "missed, with an error in a change of 0.41 eV, against a bar of 0.30 and 0.82 for predicting no change", "least_change_taken_as_resolved": "0.45 eV"}}}, "warnings": ["Nothing tests how far the two crystals would react in time, or whether this interface could be grown. Other faces, endings or oxygen contents can give very different values."], "substrate": {"formula": "ScSe", "space_group": "Fm-3m", "lattice_lengths_A": [5.454, 5.454, 5.454], "face": "(100)", "cells_in_the_ending": 1, "outer_planes_before_relaxing": "ScSe, ScSe at 2.7 Å", "on_the_relaxed_bare_face": "each element's outermost atom lies at a depth of 0.0 Å for Se and 0.5 Å for Sc", "bare_work_function_eV": 3.03}, "film": {"formula": "NbSi2", "space_group": "P6_222", "lattice_lengths_A": [4.785, 4.785, 6.576], "face": "(10-11)", "cells_in_the_ending": 1, "outer_planes_before_relaxing": "Si, NbSi at 0.5 Å, Nb at 1.1 Å, NbSi at 1.7 Å", "on_the_relaxed_bare_face": "each element's outermost atom lies at a depth of 0.0 Å for Si and 0.5 Å for Nb", "note": "The lattice lengths are the unstrained crystal's, and the bare levels the strained film's.", "bare_work_function_eV": 4.49}, "fit": "4 cells of NbSi₂(10-11) on 10 of ScSe(100), with [1-10-1] along [010], in 148.7 Å² and 244 atoms; the film is strained by +3.2% and −3.1% in the plane and +0.2% along its normal", "values": {"work_of_separation_J_per_m2": 1.56, "shortest_distance_across_A": 2.61, "contact_potential_eV": 1.46}, "standard_errors": {"work_of_separation_J_per_m2": 0.02, "contact_potential_eV": 0.25, "shortest_distance_across_A": 0.01}, "definitions": {"work_of_separation_J_per_m2": "The energy to part the interface into two relaxed slabs, with the film still strained.", "shortest_distance_across_A": "The shortest distance between an atom of the substrate and one of the film.", "contact_potential_eV": "The film's work function less the substrate's, on the bare faces that join.", "standard_errors": "Rough allowances for tied endings, a field in a slab, charge in r²SCAN's bands or a semimetal's gap on the k-mesh. They aren't statistical, and leave out the method's own error."}, "search": ["the learned potential PET-MAD, with D3's dispersion, relaxed 30 placings of 3 pairs of endings, and has a work of separation of 1.82 J/m² for this one", "ScSe ends, before relaxing and in one cell of its face, in ScSe, ScSe at 2.7 Å", "NbSi₂ ends, before relaxing and in one cell of its face, in Si, NbSi at 0.5 Å, Nb at 1.1 Å, NbSi at 1.7 Å", "NbSi₂ is chiral, and the search may have laid it in either hand"], "other_endings": ["in the same DFT with NbSi₂ ending in Si₂, Si at 0.7 Å, NbSi at 1.2 Å, Nb at 1.8 Å, which ranks 0.03 J/m² behind: contact potential +1.96 eV and work of separation 1.60 J/m², with a bare work function of 4.99 eV for NbSi₂ and Si–Sc nearest across (its joined cell's furthest atom, of Sc, moved 1.57 Å; less sure, for a rearranged joined cell)", "in the same DFT with NbSi₂ ending in Si, Si at 0.7 Å, NbSi at 1.2 Å, Nb at 1.8 Å (the cut goes through a plane of Si₂, and leaves it partly filled, with Si), which ranks 0.17 J/m² behind: contact potential +1.67 eV and work of separation 1.29 J/m², with a bare work function of 4.70 eV for NbSi₂ and Si–Sc nearest across (its joined cell's furthest atom, of Si, moved 1.52 Å; less sure, for a rearranged joined cell and a rearranged bare slab)", "another pair of endings ties with the first, in this ranking or in the potential's alone, so its values could have come first"], "bonding": "shortest distance across 2.61 Å (Si–Sc, the film's atom first); contacts within 1.17 times their covalent radii and 0.7 Å of both atoms' shortest: Si–Sc 8.1 per nm² at 2.61–3.26 Å, Nb–Se 2.7 per nm² at 2.74–3.10 Å, Nb–Sc 6.1 per nm² at 3.01–3.48 Å", "structure": {"cell_A": [[-7.713, 7.713, 0.0], [-11.569, -7.713, 0.0], [0.0, 0.0, 40.32]], "symbols": "Sc Se Sc Se Sc Se Sc Se Sc Se Sc Se Sc Se Sc Se Sc Se Sc Se Sc Se Sc Se Sc Se Sc Se Sc Se Sc Se Sc Se Sc Se Sc Se Sc Se Sc Se Sc Se Sc Se Sc Se Sc Se Sc Se Sc Se Sc Se Sc Se Sc Se Sc Se Sc Se Sc Se Sc Se Sc Se Sc Se Sc Se Sc Se Sc Se Sc Se Sc Se Sc Se Sc Se Sc Se Sc Se Sc Se Sc Se Sc Se Sc Se Sc Se Si Si Si Si Nb Nb Nb Si Si Si Si Si Si Nb Nb Nb Si Si Si Si Si Si Nb Nb Nb Si Si Si Si Si Si Nb Nb Nb Si Si Si Si Si Si Nb Nb Nb Si Si Si Si Si Si Nb Nb Nb Si Si Si Si Si Si Nb Nb Nb Si Si Si Si Si Si Nb Nb Nb Si Si Si Si Si Si Nb Nb Nb Si Si Si Si Si Si Nb Nb Nb Si Si Si Si Si Si Nb Nb Nb Si Si Si Si Si Si Nb Nb Nb Si Si Si Si Si Si Nb Nb Nb Si Si Si Si Si Si Nb Nb Nb Si Si Si Si Si Si Nb Nb Nb Si Si Si Si Si Si Nb Nb Nb Si Si", "substrate_atoms": 100, "positions_from_the_learned_potential_A": [[-15.43, -0.01, 7.29], [-13.5, 1.92, 6.93], [-13.5, 1.92, 9.71], [-15.43, -0.01, 9.85], [-15.43, -0.0, 12.5], [-13.5, 1.93, 12.5], [-13.53, 1.93, 15.23], [-15.45, 0.02, 15.16], [-15.42, -0.03, 17.81], [-13.6, 1.99, 18.04], [-11.57, -3.87, 7.29], [-9.64, -1.94, 6.93], [-9.64, -1.94, 9.71], [-11.57, -3.87, 9.85], [-11.57, -3.86, 12.5], [-9.64, -1.93, 12.5], [-9.64, -1.89, 15.27], [-11.57, -3.81, 15.25], [-11.5, -3.82, 18.0], [-9.64, -1.8, 18.11], [-11.57, -0.01, 7.29], [-9.64, 1.92, 6.93], [-9.64, 1.92, 9.71], [-11.57, -0.01, 9.85], [-11.57, 0.0, 12.5], [-9.64, 1.93, 12.5], [-9.65, 1.95, 15.18], [-11.58, 0.03, 15.2], [-11.64, 0.15, 17.88], [-9.64, 2.08, 17.91], [-11.57, 3.85, 7.29], [-9.64, 5.77, 6.93], [-9.64, 5.77, 9.71], [-11.57, 3.85, 9.85], [-11.57, 3.86, 12.5], [-9.64, 5.78, 12.5], [-9.64, 5.75, 15.13], [-11.6, 3.85, 15.27], [-11.66, 3.94, 18.59], [-9.62, 5.64, 17.74], [-7.71, -3.87, 7.29], [-5.79, -1.94, 6.93], [-5.79, -1.94, 9.71], [-7.72, -3.87, 9.85], [-7.71, -3.86, 12.5], [-5.78, -1.93, 12.5], [-5.78, -1.91, 15.15], [-7.74, -3.84, 15.26], [-7.87, -3.82, 18.06], [-5.83, -1.94, 17.8], [-7.71, -0.01, 7.29], [-5.79, 1.92, 6.93], [-5.79, 1.92, 9.71], [-7.72, -0.01, 9.85], [-7.71, -0.0, 12.5], [-5.78, 1.93, 12.5], [-5.75, 1.94, 15.18], [-7.71, 0.04, 15.3], [-7.69, 0.23, 18.24], [-5.72, 2.08, 17.9], [-7.71, 3.85, 7.29], [-5.79, 5.77, 6.93], [-5.79, 5.77, 9.71], [-7.72, 3.85, 9.85], [-7.71, 3.86, 12.5], [-5.78, 5.78, 12.5], [-5.76, 5.76, 15.11], [-7.7, 3.83, 15.21], [-7.63, 3.98, 18.87], [-5.73, 5.65, 17.69], [-3.86, -0.01, 7.29], [-1.93, 1.92, 6.93], [-1.93, 1.92, 9.71], [-3.86, -0.01, 9.85], [-3.86, -0.0, 12.5], [-1.93, 1.93, 12.5], [-13.44, -5.77, 15.22], [-3.83, 0.01, 15.3], [-3.82, -0.09, 18.47], [-13.43, -5.79, 17.99], [-3.86, 3.85, 7.29], [-13.5, -1.94, 6.93], [-13.5, -1.94, 9.71], [-3.86, 3.85, 9.85], [-3.86, 3.86, 12.5], [-13.5, -1.93, 12.5], [-13.5, -1.89, 15.2], [-15.38, -3.87, 15.25], [-15.29, -3.82, 18.67], [-13.49, -1.89, 17.97], [-7.71, 7.7, 7.29], [-9.64, -5.79, 6.93], [-9.64, -5.8, 9.71], [-7.72, 7.7, 9.85], [0.0, 0.0, 12.5], [-9.64, -5.78, 12.5], [-9.67, -5.76, 15.29], [-7.71, 7.69, 15.25], [-7.66, 7.51, 18.07], [-9.72, -5.83, 18.06], [-10.35, 4.33, 33.28], [-9.43, 2.09, 33.39], [-11.3, -0.95, 32.78], [-12.46, 2.15, 31.96], [-14.69, -3.05, 32.16], [-13.67, -0.08, 31.68], [-10.21, 2.88, 30.93], [-12.32, -2.26, 30.96], [-11.26, 0.54, 30.59], [-14.81, -1.57, 29.89], [-12.71, 3.62, 29.79], [-13.72, 1.38, 29.26], [-10.2, 4.32, 28.68], [-12.38, -0.79, 28.68], [-11.35, 2.1, 28.12], [-14.65, -2.66, 27.52], [-14.79, -0.07, 27.49], [-13.8, 2.8, 27.01], [-12.53, 0.63, 26.36], [-12.34, -1.91, 26.31], [-11.46, 3.6, 25.73], [-14.67, -1.21, 25.21], [-10.11, 1.36, 25.2], [-6.19, -3.44, 24.64], [-12.37, -0.47, 24.0], [-12.51, 2.12, 24.01], [-13.46, -2.7, 23.49], [-10.28, 2.82, 22.9], [-14.87, 0.29, 22.78], [-11.09, -1.97, 22.23], [-12.48, 1.07, 21.68], [-12.66, 3.6, 21.78], [-13.59, -1.23, 21.01], [-10.02, 1.79, 20.55], [-10.26, 4.32, 20.78], [-11.18, -0.41, 20.36], [-7.46, -3.39, 33.28], [-14.25, 2.09, 33.39], [-16.13, -0.95, 32.78], [-9.57, -5.56, 31.96], [-7.94, 4.66, 32.16], [-18.49, -0.08, 31.68], [-7.32, -4.83, 30.93], [-5.57, 5.45, 30.96], [-16.08, 0.54, 30.59], [-8.06, 6.15, 29.89], [-9.82, -4.09, 29.79], [-10.83, -6.33, 29.26], [-7.31, -3.4, 28.68], [-17.2, -0.79, 28.68], [-8.46, -5.61, 28.12], [-7.91, 5.06, 27.52], [-0.33, -0.07, 27.49], [-10.91, -4.91, 27.01], [-17.35, 0.63, 26.36], [-17.16, -1.91, 26.31], [-8.56, -4.12, 25.73], [-7.92, 6.51, 25.23], [-14.93, 1.37, 25.19], [-11.01, -3.43, 24.62], [-17.2, -0.45, 24.01], [-9.62, -5.57, 23.99], [-6.7, 5.01, 23.55], [-7.38, -4.89, 22.87], [-0.45, 0.31, 22.81], [-15.92, -1.93, 22.26], [-17.27, 1.04, 21.66], [-9.78, -4.14, 21.73], [-6.86, 6.49, 21.2], [-14.84, 1.77, 20.54], [-7.4, -3.44, 20.7], [-16.07, -0.47, 20.28], [-12.28, -3.39, 33.28], [-11.36, -5.63, 33.39], [-1.66, -0.95, 32.78], [-2.82, 2.15, 31.96], [-5.05, -3.05, 32.16], [-4.03, -0.08, 31.68], [-12.14, -4.83, 30.93], [-10.39, 5.45, 30.96], [-1.62, 0.54, 30.59], [-5.17, -1.57, 29.89], [-14.64, -4.09, 29.79], [-4.08, 1.38, 29.26], [-12.13, -3.4, 28.68], [-2.74, -0.79, 28.68], [-13.28, -5.61, 28.12], [-5.01, -2.66, 27.52], [-5.15, -0.07, 27.49], [-4.16, 2.8, 27.01], [-2.89, 0.63, 26.36], [-10.41, 5.8, 26.31], [-13.38, -4.12, 25.73], [-5.04, -1.21, 25.23], [-12.03, -6.33, 25.19], [-15.82, -3.42, 24.64], [-2.75, -0.45, 24.04], [-2.88, 2.13, 23.98], [-11.51, 4.99, 23.57], [-12.22, -4.88, 22.83], [-5.26, 0.3, 22.84], [-9.14, 5.78, 22.34], [-2.83, 1.05, 21.53], [-14.62, -4.14, 21.74], [-3.91, -1.25, 21.26], [-11.98, -5.96, 20.5], [-12.28, -3.45, 20.65], [-1.55, -0.6, 20.27], [-5.53, 4.33, 33.28], [-4.61, 2.09, 33.39], [-6.48, -0.95, 32.78], [-7.64, 2.15, 31.96], [-9.87, -3.05, 32.16], [-8.85, -0.08, 31.68], [-5.39, 2.88, 30.93], [-7.5, -2.26, 30.96], [-6.44, 0.54, 30.59], [-9.99, -1.57, 29.89], [-7.89, 3.62, 29.79], [-8.9, 1.38, 29.26], [-5.38, 4.32, 28.68], [-7.56, -0.79, 28.68], [-6.53, 2.1, 28.12], [-9.83, -2.66, 27.52], [-9.97, -0.07, 27.49], [-8.98, 2.8, 27.01], [-7.71, 0.63, 26.36], [-7.52, -1.91, 26.31], [-6.63, 3.6, 25.73], [-9.85, -1.22, 25.22], [-5.29, 1.37, 25.21], [-9.07, 4.28, 24.66], [-7.57, -0.48, 24.03], [-7.7, 2.11, 24.0], [-8.63, -2.71, 23.5], [-5.46, 2.83, 22.89], [-10.02, 0.29, 22.81], [-6.28, -1.93, 22.29], [-7.62, 1.04, 21.46], [-7.85, 3.56, 21.8], [-8.72, -1.25, 21.06], [-5.25, 1.75, 20.56], [-5.54, 4.31, 20.74], [-6.22, -0.6, 20.24]], "relaxed_positions_A": [[-15.43, -0.01, 7.29], [-13.5, 1.92, 6.93], [-13.5, 1.92, 9.71], [-15.43, -0.01, 9.85], [-15.43, 0.0, 12.5], [-13.5, 1.93, 12.5], [-13.52, 1.91, 15.31], [-15.46, 0.03, 15.19], [-15.48, -0.03, 17.89], [-13.58, 1.95, 18.1], [-11.57, -3.87, 7.29], [-9.64, -1.94, 6.93], [-9.64, -1.94, 9.71], [-11.57, -3.87, 9.85], [-11.57, -3.86, 12.5], [-9.64, -1.93, 12.5], [-9.65, -1.91, 15.24], [-11.58, -3.84, 15.24], [-11.56, -3.81, 18.0], [-9.65, -1.87, 17.91], [-11.57, -0.01, 7.29], [-9.64, 1.92, 6.93], [-9.64, 1.92, 9.71], [-11.57, -0.01, 9.85], [-11.57, 0.0, 12.5], [-9.64, 1.93, 12.5], [-9.66, 1.93, 15.28], [-11.58, 0.02, 15.22], [-11.61, 0.09, 17.94], [-9.62, 2.04, 18.03], [-11.57, 3.85, 7.29], [-9.64, 5.77, 6.93], [-9.64, 5.77, 9.71], [-11.57, 3.85, 9.85], [-11.57, 3.86, 12.5], [-9.64, 5.78, 12.5], [-9.64, 5.77, 15.18], [-11.6, 3.84, 15.23], [-11.69, 3.91, 18.83], [-9.69, 5.57, 17.76], [-7.71, -3.87, 7.29], [-5.79, -1.94, 6.93], [-5.79, -1.94, 9.71], [-7.72, -3.87, 9.85], [-7.71, -3.86, 12.5], [-5.78, -1.93, 12.5], [-5.79, -1.91, 15.19], [-7.74, -3.86, 15.28], [-7.8, -3.85, 18.15], [-5.8, -1.98, 17.81], [-7.71, -0.01, 7.29], [-5.79, 1.92, 6.93], [-5.79, 1.92, 9.71], [-7.72, -0.01, 9.85], [-7.71, 0.0, 12.5], [-5.78, 1.93, 12.5], [-5.76, 1.95, 15.28], [-7.71, 0.03, 15.32], [-7.67, 0.1, 18.32], [-5.68, 2.04, 18.04], [-7.71, 3.85, 7.29], [-5.79, 5.77, 6.93], [-5.79, 5.77, 9.71], [-7.72, 3.85, 9.85], [-7.71, 3.86, 12.5], [-5.78, 5.78, 12.5], [-5.8, 5.79, 15.16], [-7.71, 3.83, 15.21], [-7.58, 4.02, 19.05], [-5.81, 5.68, 17.73], [-3.86, -0.01, 7.29], [-1.93, 1.92, 6.93], [-1.93, 1.92, 9.71], [-3.86, -0.01, 9.85], [-3.86, 0.0, 12.5], [-1.93, 1.93, 12.5], [-13.49, -5.77, 15.3], [-3.85, 0.01, 15.29], [-3.78, -0.17, 18.59], [-13.51, -5.74, 18.05], [-3.86, 3.85, 7.29], [-13.5, -1.94, 6.93], [-13.5, -1.94, 9.71], [-3.86, 3.85, 9.85], [-3.86, 3.86, 12.5], [-13.5, -1.93, 12.5], [-13.49, -1.89, 15.21], [-15.41, -3.85, 15.23], [-15.36, -3.65, 18.85], [-13.52, -1.91, 17.86], [-7.71, 7.7, 7.29], [-9.64, -5.79, 6.93], [-9.64, -5.8, 9.71], [-7.72, 7.7, 9.85], [0.0, 0.0, 12.5], [-9.64, -5.78, 12.5], [-9.7, -5.77, 15.37], [-7.74, 7.72, 15.26], [-7.83, 7.54, 18.11], [-9.76, -5.83, 18.1], [-10.32, 4.34, 33.51], [-9.4, 2.1, 33.62], [-11.28, -0.94, 33.01], [-12.44, 2.16, 32.19], [-14.66, -3.04, 32.4], [-13.65, -0.07, 31.92], [-10.18, 2.9, 31.16], [-12.29, -2.25, 31.2], [-11.23, 0.56, 30.82], [-14.79, -1.56, 30.13], [-12.68, 3.63, 30.03], [-13.7, 1.39, 29.49], [-10.17, 4.33, 28.92], [-12.36, -0.78, 28.92], [-11.33, 2.11, 28.35], [-14.63, -2.64, 27.76], [-14.76, -0.05, 27.73], [-13.78, 2.81, 27.25], [-12.51, 0.64, 26.6], [-12.31, -1.9, 26.55], [-11.43, 3.61, 25.97], [-14.64, -1.19, 25.44], [-10.09, 1.38, 25.42], [-6.15, -3.43, 24.86], [-12.34, -0.46, 24.2], [-12.48, 2.13, 24.21], [-13.43, -2.73, 23.75], [-10.26, 2.81, 23.12], [-14.84, 0.32, 23.03], [-11.06, -1.95, 22.4], [-12.33, 1.03, 21.83], [-12.65, 3.58, 21.97], [-13.55, -1.21, 21.36], [-9.92, 1.76, 20.73], [-10.2, 4.31, 20.96], [-11.1, -0.51, 20.44], [-7.43, -3.37, 33.51], [-14.22, 2.1, 33.62], [-16.1, -0.94, 33.01], [-9.55, -5.55, 32.19], [-7.91, 4.67, 32.4], [-18.47, -0.07, 31.92], [-7.29, -4.82, 31.16], [-5.54, 5.47, 31.2], [-16.05, 0.56, 30.82], [-8.04, 6.16, 30.13], [-9.79, -4.08, 30.03], [-10.8, -6.32, 29.49], [-7.28, -3.38, 28.92], [-17.18, -0.78, 28.92], [-8.44, -5.6, 28.35], [-7.88, 5.07, 27.76], [-0.3, -0.05, 27.73], [-10.89, -4.9, 27.25], [-17.33, 0.64, 26.6], [-17.13, -1.9, 26.55], [-8.54, -4.11, 25.97], [-7.9, 6.53, 25.45], [-14.91, 1.4, 25.41], [-10.98, -3.43, 24.84], [-17.18, -0.44, 24.2], [-9.6, -5.56, 24.19], [-6.67, 5.0, 23.78], [-7.37, -4.89, 23.09], [-0.4, 0.34, 23.03], [-15.9, -1.92, 22.47], [-17.19, 1.05, 21.77], [-9.76, -4.12, 21.92], [-6.83, 6.52, 21.4], [-14.7, 1.78, 20.74], [-7.41, -3.43, 20.85], [-15.94, -0.56, 20.41], [-12.25, -3.37, 33.51], [-11.33, -5.62, 33.62], [-1.64, -0.94, 33.01], [-2.8, 2.16, 32.19], [-5.02, -3.04, 32.4], [-4.01, -0.07, 31.92], [-12.11, -4.82, 31.16], [-10.36, 5.47, 31.2], [-1.59, 0.56, 30.82], [-5.15, -1.56, 30.13], [-14.61, -4.08, 30.03], [-4.06, 1.39, 29.49], [-12.1, -3.38, 28.92], [-2.72, -0.78, 28.92], [-13.26, -5.6, 28.35], [-4.99, -2.64, 27.76], [-5.12, -0.05, 27.73], [-4.14, 2.81, 27.25], [-2.87, 0.64, 26.6], [-10.38, 5.81, 26.55], [-13.36, -4.11, 25.97], [-5.01, -1.2, 25.44], [-12.02, -6.31, 25.4], [-15.79, -3.42, 24.87], [-2.72, -0.44, 24.23], [-2.84, 2.14, 24.19], [-11.48, 4.97, 23.78], [-12.19, -4.87, 23.05], [-5.2, 0.31, 23.04], [-9.12, 5.8, 22.51], [-2.75, 1.04, 21.78], [-14.62, -4.11, 21.95], [-3.87, -1.26, 21.43], [-11.95, -5.96, 20.71], [-12.27, -3.42, 20.78], [-1.51, -0.61, 20.38], [-5.5, 4.34, 33.51], [-4.58, 2.1, 33.62], [-6.46, -0.94, 33.01], [-7.62, 2.16, 32.19], [-9.84, -3.04, 32.4], [-8.83, -0.07, 31.92], [-5.36, 2.9, 31.16], [-7.47, -2.25, 31.2], [-6.41, 0.56, 30.82], [-9.97, -1.56, 30.13], [-7.86, 3.63, 30.03], [-8.88, 1.39, 29.49], [-5.35, 4.33, 28.92], [-7.54, -0.78, 28.92], [-6.51, 2.11, 28.35], [-9.81, -2.64, 27.76], [-9.94, -0.05, 27.73], [-8.96, 2.81, 27.25], [-7.69, 0.64, 26.6], [-7.49, -1.9, 26.55], [-6.61, 3.61, 25.97], [-9.83, -1.2, 25.44], [-5.27, 1.39, 25.43], [-9.04, 4.29, 24.88], [-7.53, -0.46, 24.22], [-7.66, 2.12, 24.23], [-8.61, -2.73, 23.74], [-5.45, 2.83, 23.12], [-10.0, 0.29, 23.04], [-6.24, -1.94, 22.46], [-7.54, 1.02, 21.78], [-7.84, 3.57, 22.02], [-8.68, -1.23, 21.39], [-5.19, 1.79, 20.78], [-5.52, 4.35, 20.9], [-6.22, -0.58, 20.44]], "largest_force_eV_per_A": 0.079}, "run_times": ["structure search with the learned potential PET-MAD and D3 (244 atoms): 418 s on 16 vCPUs (AMD EPYC).", "r²SCAN+rVV10 relaxation of a slab in our DFT code, 7 runs (100 to 244 atoms): 74 to 2,686 s each on 16 vCPUs (AMD EPYC, Intel Xeon).", "r²SCAN+rVV10 single point of a slab in our DFT code, 3 runs (244 atoms): 412 to 670 s each on 60 vCPUs (AMD EPYC, Intel Xeon).", "r²SCAN+rVV10 single point of a slab in our DFT code, 4 runs (100 to 144 atoms): 149 to 487 s each on 16 vCPUs (Intel Xeon)."]}